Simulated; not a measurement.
{"formula": "BaSnI4", "space_group": "C2/m", "property": "relaxed structure and formation energy", "method": {"name": "r²SCAN+rVV10", "program": "our DFT code", "known_error": "On layered crystals in our tests, it missed measured formation enthalpies by 0.08 eV per atom and volumes by 1.9% on average. Its competing phases and elements may have used any of our builds. Put on one zero, their energies agreed within 0.13 meV per atom in nine of ten, but about one magnetic run in fifty ended in another state."}, "notes": ["A learned potential took the relaxation's first steps, and DFT finished it. No distortion of lower symmetry was looked for, except any that an order of spins or orbitals brings, so the crystal may be unstable against one.", "The values with spin–orbit coupling rest on a further run, with no atom moved. All the others leave it out. In our tests on six compounds, our DFT code and VASP differed by 0.01 eV per atom on average in the coupling's effect on the formation energy.", "The hull is built from a list of measured and predicted phases of these elements, in the same method. Most of those were relaxed by a learned potential and then loosely by DFT, which in a few left the potential's cell as it was.", "A label such as I1 counts that element's sites, in the structure's order.", "The formation energy is relative to bcc Ba, grey Sn and solid I₂.", "Our list of phases has no other structure of this formula, so none was compared.", "The gap of a halide in r²SCAN+rVV10 is typically 25 to 35% too narrow, by our tests.", "With spin–orbit coupling a gap in r²SCAN+rVV10 is usually too narrow, so it needn't be nearer the real one than the gap without."], "structure": {"cell": {"a": 16.257, "b": 4.757, "c": 8.39, "beta": 121.74}, "sites": [["Ba", "2a", 0, 0, 0], ["Sn", "2d", 0, 0.5, 0.5], ["I", "4i", 0.1299, 0, 0.4839], ["I", "4i", 0.3675, 0, 0.0565]], "relaxed_in": "r²SCAN+rVV10", "before_relaxation": {"source": "a calculated one from the Alexandria database", "space_group": "C2/m", "cell": {"a": 17.286, "b": 4.875, "c": 8.515, "beta": 119.28}, "sites": [["Ba", "2a", 0, 0, 0], ["Sn", "2d", 0, 0.5, 0.5], ["I", "4i", 0.1174, 0, 0.4694], ["I", "4i", 0.3781, 0, 0.0689]]}}, "values": {"formation_energy_eV_per_atom": -1.243, "energy_above_hull_meV_per_atom": 66, "cohesive_energy_eV_per_atom": 3.16, "band_gap_eV": 2.34, "gap_is_direct": false, "least_direct_gap_eV": 2.58, "density_g_per_cm3": 4.6, "volume_Å3_per_atom": 45.98, "magnetic_order": "none", "formation_energy_with_spin_orbit_eV_per_atom": -1.225, "band_gap_with_spin_orbit_eV": 2.21, "least_direct_gap_with_spin_orbit_eV": 2.43, "dimensions_of_bonding": 2, "is_polar": false, "nearest_neighbours_Å": {"Sn–I": 3.17, "Ba–I": 3.4}, "neighbours": {"Ba": "6 I (4 at 3.40 and 2 at 3.45 Å) [BaI₆ octahedron, angles 83 to 97°]", "Sn": "6 I (2 at 3.17 and 4 at 3.23 Å) [SnI₆ octahedron, angles 85 to 95°]", "I1": "2 Sn at 3.23 Å and 1 Ba at 3.45 Å", "I2": "1 Sn at 3.17 Å and 2 Ba at 3.40 Å"}, "lowest_mixture_of_other_formulas": [{"formula": "BaI2", "space_group": "Pnma", "share_of_atoms": 0.5, "formation_energy_eV_per_atom": -2.096, "structure_is_from": "the Materials Project"}, {"formula": "SnI2", "space_group": "P3m1", "share_of_atoms": 0.5, "formation_energy_eV_per_atom": -0.523, "structure_is_by_analogy": true}], "energy_above_that_mixture_meV_per_atom": 66}, "notes_on_the_results": {"notes": ["Through its 6 I, Ba shares edges with 2 Ba and 4 Sn. Through its 6 I, Sn shares edges with 4 Ba and 2 Sn.", "The strongest bonds, judged by their lengths, form layers, and the shortest contact between those is I–I at 4.16 Å.", "No moments survive from a start with parallel spins.", "The band gap is indirect, from a point near k = (0.02, 0.33, 0.02) to the zone-boundary point k = (1, 0, 0). The least direct gap lies at the zone-boundary point k = (1, 0, −0.5). Here k is in the reciprocal axes of the conventional cell."]}, "run_times": {"relaxation_and_ground_state": ["The learned potential PET-MAD, first guess at the structure, which DFT may not use (6 atoms): 11 s on 4 vCPUs (Intel Xeon).", "Our DFT code, r²SCAN+rVV10 single point, 2 runs (6 atoms): 7 s (24 k-points) and 12 s (36 k-points, spin-polarised) on 4 vCPUs (Intel Xeon).", "Our DFT code, r²SCAN+rVV10 relaxation (6 atoms, 36 k-points, 7 steps): 25 s on 4 vCPUs (Intel Xeon).", "Our DFT code, r²SCAN+rVV10 relaxation (6 atoms, 135 k-points, 5 steps): 9 s on 16 vCPUs (Intel Xeon).", "Our DFT code, r²SCAN+rVV10 single point with band energies (6 atoms, 45 k-points, bands at 87 k-points): 10 s on 16 vCPUs (Intel Xeon).", "Our DFT code, r²SCAN+rVV10 single point with band energies, 2 runs (6 atoms, 45 k-points): 14 s (bands at 15 k-points) and 15 s (bands at 25 k-points) on 4 vCPUs (Intel Xeon).", "Our DFT code, r²SCAN+rVV10+SOC single point with band energies, 2 runs (6 atoms, 24 k-points): 13 s (bands at 10 k-points) and 29 s (with a search for the band edges over many further k-points) on 16 vCPUs (Intel Xeon).", "Together these used 22 vCPU-minutes."]}}